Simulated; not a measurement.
{"formula": "Rb2LaNb2O7Cl", "space_group": "P4/mmm", "property": "elastic stiffness", "method": {"name": "r²SCAN, from the stresses under strains of about 1% with the atoms relaxed, at 0 K", "program": "dft", "known_error": "In our tests of r²SCAN on semiconductors and insulators without moments, the bulk modulus was typically 6% from the measured one (167 crystals), and the shear modulus 4%, mostly too high (57)."}, "notes": ["The constants are the independent ones, in Voigt's notation, with x along a and y in the plane of a and b.", "The first three moduli are a polycrystal's, as Hill's means of Reuss's and Voigt's bounds, and they give the sound speeds and the Debye temperature. The hydrostatic bulk modulus is a single crystal's, in the limit of zero pressure. The minimum conductivity is Cahill's estimate of what vibrations alone would carry in the same solid fully disordered, at high temperature, and isn't the crystal's.", "An elastically stable crystal can still have unstable vibrations.", "The remaining notes are on the crystal's structure and ground state.", "The gap in r²SCAN is typically 20 to 30% too narrow, by our tests."], "caution": "Some of these results are doubtful; see the notes after them.", "values": {"bulk_modulus_GPa": 61.1, "shear_modulus_GPa": 31.4, "young_modulus_GPa": 80.4, "poisson_ratio": 0.28, "elastically_stable": true, "elastic_constants_GPa": {"C11": 185, "C12": 5.8, "C13": 31.7, "C33": 75.1, "C44": 13.1, "C66": 47.6}, "density_g_per_cm3": 4.69, "hydrostatic_bulk_modulus_GPa": 57.5, "bulk_modulus_bounds_GPa": [57.5, 64.7], "shear_modulus_bounds_GPa": [23.0, 39.8], "universal_anisotropy_index": 3.8, "bulk_over_shear_modulus": 1.95, "young_moduli_along_x_y_z_GPa": [171, 171, 64.5], "linear_compressibilities_along_x_y_z_per_TPa": [3.53, 3.53, 10.3], "longitudinal_sound_speed_km_per_s": 4.69, "transverse_sound_speed_km_per_s": 2.59, "mean_sound_speed_km_per_s": 2.88, "debye_temperature_K": 331, "minimum_lattice_thermal_conductivity_W_per_m_K": 0.81}, "structure": {"cell": {"a": 3.886, "c": 15.077}, "sites": [["Rb", "2g", 0, 0, 0.3669], ["La", "1a", 0, 0, 0], ["Nb", "2h", 0.5, 0.5, 0.1518], ["O", "1c", 0.5, 0.5, 0], ["O", "2h", 0.5, 0.5, 0.2694], ["O", "4i", 0, 0.5, 0.1233], ["Cl", "1d", 0.5, 0.5, 0.5]], "relaxed_in": "r²SCAN", "starting_structure": "a measured one from the Crystallography Open Database"}, "ground_state": {"method": "r²SCAN", "program": "dft", "energy_above_hull_meV_per_atom": 19, "magnetic_order": "none"}, "notes_on_the_results": {"notes": ["The crystal is so anisotropic that its polycrystal's shear modulus, and what follows from that, is only a rough guide."]}, "run_times": {"this_property": ["r²SCAN relaxation in a fixed cell for the elastic constants, 4 runs (13 atoms, 98 k-points): from 15 s (5 steps) to 19 s (6 steps) on 16 vCPUs (AMD EPYC), summing to 69 s.", "r²SCAN relaxation in a fixed cell for the elastic constants (13 atoms, 98 k-points, 2 steps): 24 s on 4 vCPUs (AMD EPYC).", "Together these used 20 vCPU-minutes."]}}